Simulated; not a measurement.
{"formula": "ScHf3Zn4", "space_group": "Pmmm", "property": "plasma frequency and Fermi velocity", "method": {"name": "r²SCAN", "program": "The DFT code and BoltzTraP2 26.3.1", "known_error": "In our tests on 28 metals, its plasma frequencies missed the measured ones by 13% in the median and were mostly too high, most of all in the magnets Fe and FeSn, at 1.7 and 2.6 times the measured."}, "notes": ["BoltzTraP2 interpolated the bands from 249 irreducible k-points. The sums over the Fermi surface are at 300 K, without spin–orbit coupling. The plasma frequency is Drude's, unscreened. All electrons are taken to have one mean free path λ, which isn't calculated. Correlations that make electrons heavier are left out."], "values": {"plasma_frequency_eV": 3.03, "rms_fermi_velocity_1e5_m_per_s": 3.24, "resistivity_times_mean_free_path_1e-16_ohm_m2": 19.7, "lowest_plasma_frequency_eV": 2.64, "highest_plasma_frequency_eV": 3.28, "resistivity_times_mean_free_path_along_best_axis_1e-16_ohm_m2": 17.5, "resistivity_times_mean_free_path_along_worst_axis_1e-16_ohm_m2": 23.6}, "structure": {"cell": {"a": 3.281, "b": 4.655, "c": 9.323}, "sites": [["Sc", "1a", 0, 0, 0], ["Hf", "1c", 0, 0, 0.5], ["Hf", "2r", 0, 0.5, 0.2503], ["Zn", "1f", 0.5, 0.5, 0], ["Zn", "1h", 0.5, 0.5, 0.5], ["Zn", "2s", 0.5, 0, 0.2494]], "relaxed_in": "r²SCAN", "starting_structure": "a calculated one from the Alexandria database"}, "ground_state": {"method": "r²SCAN", "program": "dft", "energy_above_hull_meV_per_atom": 23, "magnetic_order": "none"}, "notes_on_the_results": {"notes": ["The plasma frequency is 3.28 eV along a, 3.14 along b and 2.64 along c, with a root mean square of 3.03. On their own k-mesh, these sums have 0.60 states per eV and atom at the Fermi level.", "The resistivity times λ is 17.5 × 10⁻¹⁶ Ω m² along a, 19.0 along b and 23.6 along c, with a harmonic mean of 19.7."]}, "run_times": {"this_property": ["r²SCAN single point with band energies (8 atoms, 288 k-points, bands at 107 k-points): 17 s on 4 vCPUs (AMD EPYC).", "r²SCAN single point with band energies, 2 runs (8 atoms, 288 k-points): 8 s (bands at 249 k-points) and 14 s (bands at 320 k-points) on 16 vCPUs (AMD EPYC).", "BoltzTraP2, band interpolation and Boltzmann transport, 2 runs (8 atoms, 6 bands): 5 s (107 irreducible k-points) and 5 s (249 irreducible k-points) on 4 vCPUs (Intel Xeon).", "Together these used 7.7 vCPU-minutes."]}}